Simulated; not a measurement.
{"series": "Loss of a proton from Hg(II) with 1 × L, at a net charge of +2", "what_changes": "the ligand L", "about": "These values are gathered from the members' own records, and the series may have further members that aren't given here. A pair of members is compared in the methods that have both. The methods disagree on it if two put it in opposite orders, each by more than any stated margin, and it's otherwise too close to tell if one is within that margin. Signs are counted likewise. A percentage is null where the mean size is within the margin. Agreement between methods doesn't show that they're right.", "quantities": [{"quantity": "pKa, with 12 outer waters", "methods_and_checks": ["Single points in def2-TZVPD and SMD water, with any CCSD(T) in a local approximation (DLPNO) and near its basis limit, on B3LYP-D4's structures and vibrations of the lowest forms that a learned potential proposed, at 25 °C. Any CCSD(T) has ωB97M-V's outer waters. All methods share their arrangements, which scatter by about 6 kJ/mol a solute, so small differences between members may be chance. Against 183 pKa values of complexes and oxoacids that were measured, or follow from measured constants, ωB97M-V's values with 12 outer waters were 1.6 powers of ten off on average (26% of their mean size), with a mean error of −0.3. The other methods' average misses were: PBE0-D3(BJ) 2.2, r²SCAN-D4 2.6, CCSD(T) 2.1 (on 81). Between like-charged cases that differ only in the ion or the ligand, the 1548 changes were off by 55% of their measured mean size, and 90% of the 1221 of a power of ten or more had the right sign. Within one oxidation state, the 563 changes were off by 80% of their measured mean size, and 85% of the 362 of a power of ten or more had the right sign. The check of ωB97M-V, whose marks were 2 powers of ten, 50% and 85%, was missed. "], "members": [{"member": "1,2,4-triazole", "note": "[Hg(C₂H₃N₃)(H₂O)₅]²⁺ ⇌ [Hg(C₂H₃N₃)(OH)(H₂O)₂]⁺ + 2 H₂O + H⁺.", "ωB97M-V": 3.7, "PBE0-D3(BJ)": 0.0, "r²SCAN-D4": 0.5}, {"member": "ammonia", "note": "[Hg(NH₃)(H₂O)₅]²⁺ ⇌ [Hg(NH₃)(OH)(H₂O)₂]⁺ + 2 H₂O + H⁺.", "ωB97M-V": 3.0, "PBE0-D3(BJ)": 0.0, "r²SCAN-D4": 0.6, "CCSD(T)": -1.6}, {"member": "benzotriazole", "note": "[Hg(C₆H₅N₃)(H₂O)₅]²⁺ ⇌ [Hg(C₆H₅N₃)(OH)(H₂O)]⁺ + 3 H₂O + H⁺.", "ωB97M-V": 4.5, "PBE0-D3(BJ)": 1.2, "r²SCAN-D4": 0.8}, {"member": "ethanolamine", "note": "[Hg(C₂H₇NO)(H₂O)₃]²⁺ ⇌ [Hg(C₂H₇NO)(OH)]⁺ + 2 H₂O + H⁺.", "ωB97M-V": 3.5, "PBE0-D3(BJ)": 0.7, "r²SCAN-D4": 1.1, "CCSD(T)": -0.7}, {"member": "ethylenediamine", "note": "[Hg(C₂H₈N₂)(H₂O)₄]²⁺ ⇌ [Hg(C₂H₈N₂)(OH)]⁺ + 3 H₂O + H⁺.", "ωB97M-V": 4.9, "PBE0-D3(BJ)": 1.1, "r²SCAN-D4": 0.9}, {"member": "hydroxylamine", "note": "[Hg(NH₂OH)(H₂O)₅]²⁺ ⇌ [Hg(NH₂OH)(OH)(H₂O)]⁺ + 3 H₂O + H⁺.", "ωB97M-V": 6.1, "PBE0-D3(BJ)": 2.4, "r²SCAN-D4": 3.1}, {"member": "imidazole", "note": "[Hg(C₃H₄N₂)(H₂O)₅]²⁺ ⇌ [Hg(C₃H₄N₂)(OH)(H₂O)₂]⁺ + 2 H₂O + H⁺.", "ωB97M-V": 3.7, "PBE0-D3(BJ)": -0.7, "r²SCAN-D4": 0.0}, {"member": "pyrazole", "note": "[Hg(C₃H₄N₂)(H₂O)₅]²⁺ ⇌ [Hg(C₃H₄N₂)(OH)(H₂O)₂]⁺ + 2 H₂O + H⁺. Its record lists a doubt.", "ωB97M-V": 4.5, "PBE0-D3(BJ)": 1.1, "r²SCAN-D4": 1.3}], "agreement": {"margin": 0.5, "all methods": {"on_each_member's_sign": {"agree": 4, "disagree": 3, "too_close_to_tell": 1}, "on_each_pair's_order": {"agree": 12, "disagree": 1, "too_close_to_tell": 15}}, "PBE0-D3(BJ) against ωB97M-V": {"on_each_member's_sign": {"agree": 5, "disagree": 1, "too_close_to_tell": 2}, "on_each_pair's_order": {"agree": 16, "disagree": 1, "too_close_to_tell": 11}, "mean_difference": -3.51, "mean_absolute_difference_as_percent_of_the_mean_size": 82.9, "mean_absolute_difference_in_changes_between_members_as_percent_of_their_mean_size": 52.4}, "r²SCAN-D4 against ωB97M-V": {"on_each_member's_sign": {"agree": 6, "disagree": 0, "too_close_to_tell": 2}, "on_each_pair's_order": {"agree": 12, "disagree": 1, "too_close_to_tell": 15}, "mean_difference": -3.2, "mean_absolute_difference_as_percent_of_the_mean_size": 75.5, "mean_absolute_difference_in_changes_between_members_as_percent_of_their_mean_size": 62.1}, "CCSD(T) against ωB97M-V": {"on_each_member's_sign": {"agree": 0, "disagree": 2}, "on_each_pair's_order": {"agree": 0, "disagree": 0, "too_close_to_tell": 1}, "mean_difference": -4.4, "mean_absolute_difference_as_percent_of_the_mean_size": 135.4, "mean_absolute_difference_in_changes_between_members_as_percent_of_their_mean_size": null}}}, {"quantity": "pKa, with no outer waters", "methods_and_checks": ["Single points in def2-TZVPD and SMD water, with any CCSD(T) in a local approximation (DLPNO) and near its basis limit, on B3LYP-D4's structures and vibrations of the lowest forms that a learned potential proposed, at 25 °C. Each species' form was chosen by ωB97M-V, allowing for outer waters, and so needn't be its lowest without them, or in another method. Against 184 pKa values of complexes and oxoacids that were measured, or follow from measured constants, ωB97M-V's values with no outer waters were 3.7 powers of ten off on average (61% of their mean size), with a mean error of −1.6. The other methods' average misses were: PBE0-D3(BJ) 3.7, r²SCAN-D4 3.6, LC-ωPBE-D3(BJ) 3.8, CCSD(T) 4.3 (on 98). Between like-charged cases that differ only in the ion or the ligand, the 1583 changes were off by 91% of their measured mean size, and 87% of the 1256 of a power of ten or more had the right sign. Within one oxidation state, the 564 changes were off by 118% of their measured mean size, and 85% of the 363 of a power of ten or more had the right sign. The check of ωB97M-V, whose marks were 2 powers of ten, 50% and 85%, was missed. "], "members": [{"member": "1,2,4-triazole", "note": "[Hg(C₂H₃N₃)(H₂O)₅]²⁺ ⇌ [Hg(C₂H₃N₃)(OH)(H₂O)]⁺ + 3 H₂O + H⁺.", "ωB97M-V": -5.5, "PBE0-D3(BJ)": -5.7, "r²SCAN-D4": -5.0, "LC-ωPBE-D3(BJ)": -5.7, "CCSD(T)": -9.0}, {"member": "ammonia", "note": "[Hg(NH₃)(H₂O)₅]²⁺ ⇌ [Hg(NH₃)(OH)(H₂O)₂]⁺ + 2 H₂O + H⁺.", "ωB97M-V": -4.1, "PBE0-D3(BJ)": -3.9, "r²SCAN-D4": -3.9, "LC-ωPBE-D3(BJ)": -3.6, "CCSD(T)": -7.0}, {"member": "benzotriazole", "note": "[Hg(C₆H₅N₃)(H₂O)₅]²⁺ ⇌ [Hg(C₆H₅N₃)(OH)(H₂O)₂]⁺ + 2 H₂O + H⁺.", "ωB97M-V": -3.4, "PBE0-D3(BJ)": -3.6, "r²SCAN-D4": -3.5, "LC-ωPBE-D3(BJ)": -3.0}, {"member": "ethanolamine", "note": "[Hg(C₂H₇NO)(H₂O)₃]²⁺ ⇌ [Hg(C₂H₇NO)(OH)]⁺ + 2 H₂O + H⁺.", "ωB97M-V": -4.8, "PBE0-D3(BJ)": -4.8, "r²SCAN-D4": -5.0, "LC-ωPBE-D3(BJ)": -4.1, "CCSD(T)": -7.3}, {"member": "ethylenediamine", "note": "[Hg(C₂H₈N₂)(H₂O)₃]²⁺ ⇌ [Hg(C₂H₈N₂)(OH)(H₂O)]⁺ + H₂O + H⁺.", "ωB97M-V": -0.3, "PBE0-D3(BJ)": 0.8, "r²SCAN-D4": -0.2, "LC-ωPBE-D3(BJ)": 1.3, "CCSD(T)": -1.8}, {"member": "hydroxylamine", "note": "[Hg(NH₂OH)(H₂O)₅]²⁺ ⇌ [Hg(NH₂OH)(OH)(H₂O)₂]⁺ + 2 H₂O + H⁺.", "ωB97M-V": -2.7, "PBE0-D3(BJ)": -2.1, "r²SCAN-D4": -2.2, "LC-ωPBE-D3(BJ)": -2.0, "CCSD(T)": -5.6}, {"member": "imidazole", "note": "[Hg(C₃H₄N₂)(H₂O)₅]²⁺ ⇌ [Hg(C₃H₄N₂)(OH)(H₂O)]⁺ + 3 H₂O + H⁺.", "ωB97M-V": -5.3, "PBE0-D3(BJ)": -5.5, "r²SCAN-D4": -4.8, "LC-ωPBE-D3(BJ)": -5.3, "CCSD(T)": -8.3}, {"member": "pyrazole", "note": "[Hg(C₃H₄N₂)(H₂O)₅]²⁺ ⇌ [Hg(C₃H₄N₂)(OH)(H₂O)]⁺ + 3 H₂O + H⁺. Its record lists a doubt.", "ωB97M-V": -4.4, "PBE0-D3(BJ)": -4.6, "r²SCAN-D4": -4.2, "LC-ωPBE-D3(BJ)": -4.4, "CCSD(T)": -7.5}], "agreement": {"margin": 0.5, "all methods": {"on_each_member's_sign": {"agree": 7, "disagree": 1}, "on_each_pair's_order": {"agree": 21, "disagree": 0, "too_close_to_tell": 7}}, "PBE0-D3(BJ) against ωB97M-V": {"on_each_member's_sign": {"agree": 7, "disagree": 0, "too_close_to_tell": 1}, "on_each_pair's_order": {"agree": 23, "disagree": 0, "too_close_to_tell": 5}, "mean_difference": 0.138, "mean_absolute_difference_as_percent_of_the_mean_size": 8.9, "mean_absolute_difference_in_changes_between_members_as_percent_of_their_mean_size": 26.9}, "r²SCAN-D4 against ωB97M-V": {"on_each_member's_sign": {"agree": 7, "disagree": 0, "too_close_to_tell": 1}, "on_each_pair's_order": {"agree": 22, "disagree": 0, "too_close_to_tell": 6}, "mean_difference": 0.212, "mean_absolute_difference_as_percent_of_the_mean_size": 7.5, "mean_absolute_difference_in_changes_between_members_as_percent_of_their_mean_size": 16.9}, "LC-ωPBE-D3(BJ) against ωB97M-V": {"on_each_member's_sign": {"agree": 7, "disagree": 0, "too_close_to_tell": 1}, "on_each_pair's_order": {"agree": 23, "disagree": 0, "too_close_to_tell": 5}, "mean_difference": 0.462, "mean_absolute_difference_as_percent_of_the_mean_size": 13.4, "mean_absolute_difference_in_changes_between_members_as_percent_of_their_mean_size": 34.0}, "CCSD(T) against ωB97M-V": {"on_each_member's_sign": {"agree": 6, "disagree": 0, "too_close_to_tell": 1}, "on_each_pair's_order": {"agree": 16, "disagree": 0, "too_close_to_tell": 5}, "mean_difference": -2.77, "mean_absolute_difference_as_percent_of_the_mean_size": 71.6, "mean_absolute_difference_in_changes_between_members_as_percent_of_their_mean_size": 34.0}}}]}